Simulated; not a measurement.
{"formula": "Ni12SnB5", "space_group": "Immm", "property": "plasma frequency and Fermi velocity", "method": {"name": "r²SCAN", "program": "The DFT code and BoltzTraP2 26.3.1", "known_error": "In our tests on 28 metals, its plasma frequencies missed the measured ones by 13% in the median and were mostly too high, most of all in the magnets Fe and FeSn, at 1.7 and 2.6 times the measured."}, "notes": ["BoltzTraP2 interpolated the bands from 3736 irreducible k-points. The sums over the Fermi surface are at 300 K, without spin–orbit coupling. The plasma frequency is Drude's, unscreened. All electrons are taken to have one mean free path λ, which isn't calculated. Correlations that make electrons heavier are left out."], "structure": {"cell": {"a": 6.72, "b": 6.748, "c": 7.616}, "sites": [["Ni", "8l", 0, 0.1852, 0.2839], ["Ni", "8m", 0.3186, 0, 0.18], ["Ni", "8n", 0.2185, 0.3211, 0], ["Sn", "2a", 0, 0, 0], ["B", "2c", 0.5, 0.5, 0], ["B", "4h", 0, 0.3549, 0.5], ["B", "4j", 0.5, 0, 0.3841]], "relaxed_in": "r²SCAN", "starting_structure": "a calculated one from the Alexandria database"}, "values": {"plasma_frequency_eV": 2.79, "rms_fermi_velocity_1e5_m_per_s": 2.34, "resistivity_times_mean_free_path_1e-16_ohm_m2": 15.9, "lowest_plasma_frequency_eV": 2.53, "highest_plasma_frequency_eV": 3.14, "resistivity_times_mean_free_path_along_best_axis_1e-16_ohm_m2": 13.0, "resistivity_times_mean_free_path_along_worst_axis_1e-16_ohm_m2": 18.6}, "ground_state": {"method": "r²SCAN", "program": "dft", "energy_above_hull_meV_per_atom": 87, "magnetic_order": "none"}, "notes_on_the_results": {"notes": ["The plasma frequency is 3.14 eV along b, 2.69 along a and 2.53 along c, with a root mean square of 2.79. On their own k-mesh, these sums have 0.52 states per eV and atom at the Fermi level.", "The resistivity times λ is 13.0 × 10⁻¹⁶ Ω m² along b, 17.2 along a and 18.6 along c, with a harmonic mean of 15.9."]}, "run_times": {"this_property": ["r²SCAN single point with band energies, 15 runs (18 atoms, 256 k-points): from 11 s (bands at 216 k-points) to 99 s (bands at 622 k-points) on 16 vCPUs, summing to 14 min.", "BoltzTraP2, band interpolation and Boltzmann transport, 4 runs (18 atoms, 9 bands): from 4 s (77 irreducible k-points) to 10 s (1,331 irreducible k-points) on 4 vCPUs (Intel Xeon), summing to 23 s.", "BoltzTraP2, band interpolation and Boltzmann transport (18 atoms, 9 bands, 3,736 irreducible k-points): 51 s on 32 vCPUs (AMD EPYC).", "Together these used 4.2 vCPU-hours."]}}